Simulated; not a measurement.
{"material": "amorphous Hf₂In₂O₇ on GaN", "family": "amorphous insulators on GaN and silicon carbide", "design": {"channel": "GaN", "host": "In", "guest": "Hf", "share": 0.5, "nitrogen": 0}, "what": "one periodic stack of amorphous Hf₂In₂O₇ and GaN(0001), with two interfaces", "formula": "Ga120Hf20In20H18N120O79", "method": "Quenched from the melt with the learned potential PET-MAD, and partly relaxed in r²SCAN with the channel's inner planes held. The barriers use this stack's line-up, HSE06 edges for the channel, and dielectric-dependent PBE0 edges for the vibrating glass. The channel is two mirrored halves, whose backs are capped with hydrogen and face each other across a gap.", "check_against_measurements": {"summary": "Barriers for holes were compared with 18 photoemission values from three groups, mostly of simple oxides on GaN. A change of insulator within one group's values was 0.63 eV off, against 1.03 eV for predicting no change, but among the metal oxides alone it was hardly better than predicting no change. Barriers for electrons failed the same check (1.6 eV off, no better than no change), and oxynitrides, the interface's own dipole and the other properties are unchecked.", "properties": {"barrier for holes": {"bar": "missed, with an error in a change of 0.63 eV, where 0.5 was allowed and predicting no change gives 1.03", "least_change_taken_as_resolved": "0.65 eV"}}, "failed": {"barrier for electrons": "an error in a change of 1.63 eV, against a bar of 0.50 and 1.60 for predicting no change"}}, "known_limit": "Against 12 measured cases on GaN and SiC, ten of this method's conduction edges were within about 0.8 eV, as often high as low. MgO's was about 3 eV too low, and that of an oxide of Al and Ti 1.5 eV too high. So a change in the barrier for electrons between insulators was no better than predicting none.", "caveats": ["By our own rule, a cell is partly crystallised if its cations' strongest Bragg peak is over half a perfect crystal's. Glassy ones have 0.15 to 0.4 of it, and some lie between.", "The hybrid's gaps of these glasses can miss those of real films by about 2 eV either way. Silica's is 9.9 eV against a measured 8.9 (Afanas'ev and Stesmans, 2000), and MgO's barriers on GaN are 2.3 eV for holes and 0.1 for electrons, against a measured 1.2 and 2.8 (Supardan and colleagues, 2019)."], "against_photoemission": "This very pair wasn't compared. In the check's HfO₂ on GaN, the barrier for holes is 0.31 eV above the median of 2 series of measurements (whose values span 1.3 eV). This design may miss by another amount.", "quench_ps": 13.8, "partly_crystallised": false, "strongest_bragg_peak_of_the_cations": 0.246, "barriers_ev": {"electrons": -0.289, "holes": 1.383}, "r2scan_gap_at_one_k_point_ev": 2.237, "largest_force_left_ev_angstrom": 0.115, "structure_from_learned_potential": {"lattice_angstrom": [[9.567, 5.524, 0.0], [-9.567, 5.524, 0.0], [0.0, 0.0, 45.123]], "sites_fractional": [["Ga", 0.9895, 0.4953, 0.6223], ["Ga", 0.1576, 0.8284, 0.6212], ["Ga", 0.9977, 0.0008, 0.6214], ["Ga", 0.1653, 0.3393, 0.6218], ["Ga", 0.3277, 0.6653, 0.6204], ["Ga", 0.3304, 0.1635, 0.6202], ["Ga", 0.495, 0.498, 0.6222], ["Ga", 0.6631, 0.8324, 0.6213], ["Ga", 0.4948, 0.9947, 0.621], ["Ga", 0.6609, 0.3318, 0.6244], ["Ga", 0.828, 0.6645, 0.6236], ["Ga", 0.8322, 0.1643, 0.6254], ["N", 0.1576, 0.6615, 0.6076], ["N", 0.3276, 0.9943, 0.6072], ["N", 0.1654, 0.1701, 0.608], ["N", 0.3316, 0.5009, 0.6069], ["N", 0.495, 0.8309, 0.6065], ["N", 0.4984, 0.3316, 0.6075], ["N", 0.6634, 0.6639, 0.6083], ["N", 0.8306, 0.0007, 0.608], ["N", 0.6644, 0.1658, 0.61], ["N", 0.8249, 0.4973, 0.6085], ["N", 0.9921, 0.8307, 0.6077], ["N", 0.9933, 0.3307, 0.6081], ["Ga", 0.1651, 0.6656, 0.5644], ["Ga", 0.3327, 0.999, 0.5641], ["Ga", 0.1665, 0.1675, 0.5645], ["Ga", 0.3332, 0.4999, 0.5641], ["Ga", 0.4995, 0.833, 0.5638], ["Ga", 0.5007, 0.3335, 0.5645], ["Ga", 0.6665, 0.666, 0.5649], ["Ga", 0.8329, 0.0006, 0.5648], ["Ga", 0.6673, 0.1674, 0.5656], ["Ga", 0.8319, 0.4997, 0.565], ["Ga", 0.9985, 0.8327, 0.5645], ["Ga", 0.9983, 0.3324, 0.5649], ["N", 0.0, 0.5, 0.5501], ["N", 0.1667, 0.8333, 0.5501], ["N", 0.0, 0.0, 0.5501], ["N", 0.1667, 0.3333, 0.5501], ["N", 0.3333, 0.6667, 0.5501], ["N", 0.3333, 0.1667, 0.5501], ["N", 0.5, 0.5, 0.5501], ["N", 0.6667, 0.8333, 0.5501], ["N", 0.5, 0.0, 0.5501], ["N", 0.6667, 0.3333, 0.5501], ["N", 0.8333, 0.6667, 0.5501], ["N", 0.8333, 0.1667, 0.5501], ["Ga", 0.0, 0.5, 0.5067], ["Ga", 0.1667, 0.8333, 0.5067], ["Ga", 0.0, 0.0, 0.5067], ["Ga", 0.1667, 0.3333, 0.5067], ["Ga", 0.3333, 0.6667, 0.5067], ["Ga", 0.3333, 0.1667, 0.5067], ["Ga", 0.5, 0.5, 0.5067], ["Ga", 0.6667, 0.8333, 0.5067], ["Ga", 0.5, 0.0, 0.5067], ["Ga", 0.6667, 0.3333, 0.5067], ["Ga", 0.8333, 0.6667, 0.5067], ["Ga", 0.8333, 0.1667, 0.5067], ["N", 0.1667, 0.6667, 0.4925], ["N", 0.3333, 1.0, 0.4925], ["N", 0.1667, 0.1667, 0.4925], ["N", 0.3333, 0.5, 0.4925], ["N", 0.5, 0.8333, 0.4925], ["N", 0.5, 0.3333, 0.4925], ["N", 0.6667, 0.6667, 0.4925], ["N", 0.8333, 1.0, 0.4925], ["N", 0.6667, 0.1667, 0.4925], ["N", 0.8333, 0.5, 0.4925], ["N", 0.0, 0.8333, 0.4925], ["N", 1.0, 0.3333, 0.4925], ["Ga", 0.1667, 0.6667, 0.4491], ["Ga", 0.3333, 1.0, 0.4491], ["Ga", 0.1667, 0.1667, 0.4491], ["Ga", 0.3333, 0.5, 0.4491], ["Ga", 0.5, 0.8333, 0.4491], ["Ga", 0.5, 0.3333, 0.4491], ["Ga", 0.6667, 0.6667, 0.4491], ["Ga", 0.8333, 1.0, 0.4491], ["Ga", 0.6667, 0.1667, 0.4491], ["Ga", 0.8333, 0.5, 0.4491], ["Ga", 0.0, 0.8333, 0.4491], ["Ga", 1.0, 0.3333, 0.4491], ["N", 0.0, 0.5, 0.4349], ["N", 0.1667, 0.8333, 0.4349], ["N", 0.0, 0.0, 0.4349], ["N", 0.1667, 0.3333, 0.4349], ["N", 0.3333, 0.6667, 0.4349], ["N", 0.3333, 0.1667, 0.4349], ["N", 0.5, 0.5, 0.4349], ["N", 0.6667, 0.8333, 0.4349], ["N", 0.5, 0.0, 0.4349], ["N", 0.6667, 0.3333, 0.4349], ["N", 0.8333, 0.6667, 0.4349], ["N", 0.8333, 0.1667, 0.4349], ["Ga", 0.0, 0.5, 0.3916], ["Ga", 0.1667, 0.8333, 0.3916], ["Ga", 0.0, 0.0, 0.3916], ["Ga", 0.1667, 0.3333, 0.3916], ["Ga", 0.3333, 0.6667, 0.3916], ["Ga", 0.3333, 0.1667, 0.3916], ["Ga", 0.5, 0.5, 0.3916], ["Ga", 0.6667, 0.8333, 0.3916], ["Ga", 0.5, 0.0, 0.3916], ["Ga", 0.6667, 0.3333, 0.3916], ["Ga", 0.8333, 0.6667, 0.3916], ["Ga", 0.8333, 0.1667, 0.3916], ["N", 0.1667, 0.6667, 0.3774], ["N", 0.3333, 1.0, 0.3774], ["N", 0.1667, 0.1667, 0.3774], ["N", 0.3333, 0.5, 0.3774], ["N", 0.5, 0.8333, 0.3774], ["N", 0.5, 0.3333, 0.3774], ["N", 0.6667, 0.6667, 0.3774], ["N", 0.8333, 1.0, 0.3774], ["N", 0.6667, 0.1667, 0.3774], ["N", 0.8333, 0.5, 0.3774], ["N", 0.0, 0.8333, 0.3774], ["N", 1.0, 0.3333, 0.3774], ["H", 0.3333, 1.0, 0.3548], ["H", 0.1667, 0.1667, 0.3548], ["H", 0.3333, 0.5, 0.3548], ["H", 0.5, 0.8333, 0.3548], ["H", 0.6667, 0.6667, 0.3548], ["H", 0.6667, 0.1667, 0.3548], ["H", 0.8333, 0.5, 0.3548], ["H", 0.0, 0.8333, 0.3548], ["H", 1.0, 0.3333, 0.3548], ["Ga", 0.0061, 0.5069, 0.9984], ["Ga", 0.1703, 0.8344, 0.0001], ["Ga", 0.0115, 0.0057, 0.9995], ["Ga", 0.1742, 0.3376, 0.001], ["Ga", 0.3391, 0.6682, 0.0002], ["Ga", 0.3443, 0.1693, 0.0003], ["Ga", 0.5055, 0.5021, 0.0006], ["Ga", 0.6763, 0.8365, 0.999], ["Ga", 0.5043, 0.9982, 0.0014], ["Ga", 0.6729, 0.3339, 0.001], ["Ga", 0.8358, 0.6663, 0.0011], ["Ga", 0.8398, 0.1648, 0.9983], ["N", 0.1727, 0.6693, 0.0143], ["N", 0.3367, 0.0001, 0.0145], ["N", 0.1767, 0.1713, 0.0143], ["N", 0.3392, 0.5025, 0.0145], ["N", 0.5079, 0.8337, 0.0143], ["N", 0.5067, 0.336, 0.0148], ["N", 0.6715, 0.6693, 0.0147], ["N", 0.8422, 0.0018, 0.0138], ["N", 0.6736, 0.1664, 0.0137], ["N", 0.8385, 0.5006, 0.0146], ["N", 0.0036, 0.8352, 0.0137], ["N", 0.0046, 0.3365, 0.0129], ["Ga", 0.1672, 0.6667, 0.0573], ["Ga", 0.3334, 0.9999, 0.0576], ["Ga", 0.1681, 0.1673, 0.0575], ["Ga", 0.3343, 0.5006, 0.0576], ["Ga", 0.5013, 0.833, 0.0574], ["Ga", 0.5008, 0.3338, 0.0577], ["Ga", 0.6674, 0.6674, 0.0576], ["Ga", 0.8344, 0.0002, 0.057], ["Ga", 0.6681, 0.1667, 0.0572], ["Ga", 0.8344, 0.5, 0.0576], ["Ga", 0.0006, 0.8339, 0.0572], ["Ga", 0.0002, 0.3338, 0.0567], ["N", 0.0, 0.5, 0.0717], ["N", 0.1667, 0.8333, 0.0717], ["N", 0.0, 0.0, 0.0717], ["N", 0.1667, 0.3333, 0.0717], ["N", 0.3333, 0.6667, 0.0717], ["N", 0.3333, 0.1667, 0.0717], ["N", 0.5, 0.5, 0.0717], ["N", 0.6667, 0.8333, 0.0717], ["N", 0.5, 0.0, 0.0717], ["N", 0.6667, 0.3333, 0.0717], ["N", 0.8333, 0.6667, 0.0717], ["N", 0.8333, 0.1667, 0.0717], ["Ga", 0.0, 0.5, 0.1151], ["Ga", 0.1667, 0.8333, 0.1151], ["Ga", 0.0, 0.0, 0.1151], ["Ga", 0.1667, 0.3333, 0.1151], ["Ga", 0.3333, 0.6667, 0.1151], ["Ga", 0.3333, 0.1667, 0.1151], ["Ga", 0.5, 0.5, 0.1151], ["Ga", 0.6667, 0.8333, 0.1151], ["Ga", 0.5, 0.0, 0.1151], ["Ga", 0.6667, 0.3333, 0.1151], ["Ga", 0.8333, 0.6667, 0.1151], ["Ga", 0.8333, 0.1667, 0.1151], ["N", 0.1667, 0.6667, 0.1293], ["N", 0.3333, 1.0, 0.1293], ["N", 0.1667, 0.1667, 0.1293], ["N", 0.3333, 0.5, 0.1293], ["N", 0.5, 0.8333, 0.1293], ["N", 0.5, 0.3333, 0.1293], ["N", 0.6667, 0.6667, 0.1293], ["N", 0.8333, 1.0, 0.1293], ["N", 0.6667, 0.1667, 0.1293], ["N", 0.8333, 0.5, 0.1293], ["N", 0.0, 0.8333, 0.1293], ["N", 1.0, 0.3333, 0.1293], ["Ga", 0.1667, 0.6667, 0.1727], ["Ga", 0.3333, 1.0, 0.1727], ["Ga", 0.1667, 0.1667, 0.1727], ["Ga", 0.3333, 0.5, 0.1727], ["Ga", 0.5, 0.8333, 0.1727], ["Ga", 0.5, 0.3333, 0.1727], ["Ga", 0.6667, 0.6667, 0.1727], ["Ga", 0.8333, 1.0, 0.1727], ["Ga", 0.6667, 0.1667, 0.1727], ["Ga", 0.8333, 0.5, 0.1727], ["Ga", 0.0, 0.8333, 0.1727], ["Ga", 1.0, 0.3333, 0.1727], ["N", 0.0, 0.5, 0.1869], ["N", 0.1667, 0.8333, 0.1869], ["N", 0.0, 0.0, 0.1869], ["N", 0.1667, 0.3333, 0.1869], ["N", 0.3333, 0.6667, 0.1869], ["N", 0.3333, 0.1667, 0.1869], ["N", 0.5, 0.5, 0.1869], ["N", 0.6667, 0.8333, 0.1869], ["N", 0.5, 0.0, 0.1869], ["N", 0.6667, 0.3333, 0.1869], ["N", 0.8333, 0.6667, 0.1869], ["N", 0.8333, 0.1667, 0.1869], ["Ga", 0.0, 0.5, 0.2302], ["Ga", 0.1667, 0.8333, 0.2302], ["Ga", 0.0, 0.0, 0.2302], ["Ga", 0.1667, 0.3333, 0.2302], ["Ga", 0.3333, 0.6667, 0.2302], ["Ga", 0.3333, 0.1667, 0.2302], ["Ga", 0.5, 0.5, 0.2302], ["Ga", 0.6667, 0.8333, 0.2302], ["Ga", 0.5, 0.0, 0.2302], ["Ga", 0.6667, 0.3333, 0.2302], ["Ga", 0.8333, 0.6667, 0.2302], ["Ga", 0.8333, 0.1667, 0.2302], ["N", 0.1667, 0.6667, 0.2444], ["N", 0.3333, 1.0, 0.2444], ["N", 0.1667, 0.1667, 0.2444], ["N", 0.3333, 0.5, 0.2444], ["N", 0.5, 0.8333, 0.2444], ["N", 0.5, 0.3333, 0.2444], ["N", 0.6667, 0.6667, 0.2444], ["N", 0.8333, 1.0, 0.2444], ["N", 0.6667, 0.1667, 0.2444], ["N", 0.8333, 0.5, 0.2444], ["N", 0.0, 0.8333, 0.2444], ["N", 1.0, 0.3333, 0.2444], ["H", 0.3333, 1.0, 0.267], ["H", 0.1667, 0.1667, 0.267], ["H", 0.3333, 0.5, 0.267], ["H", 0.5, 0.8333, 0.267], ["H", 0.6667, 0.6667, 0.267], ["H", 0.6667, 0.1667, 0.267], ["H", 0.8333, 0.5, 0.267], ["H", 0.0, 0.8333, 0.267], ["H", 1.0, 0.3333, 0.267], ["O", 0.1562, 0.7423, 0.899], ["In", 0.9851, 0.8439, 0.6887], ["In", 0.1065, 0.5581, 0.8755], ["In", 0.7808, 0.298, 0.8762], ["In", 0.0475, 0.1831, 0.6883], ["O", 0.4918, 0.979, 0.663], ["O", 0.0641, 0.522, 0.7671], ["O", 0.6795, 0.614, 0.7914], ["O", 0.5834, 0.3258, 0.9052], ["O", 0.9574, 0.6765, 0.7939], ["O", 0.1534, 0.365, 0.662], ["Hf", 0.9284, 0.0014, 0.7597], ["O", 0.0478, 0.0344, 0.9588], ["O", 0.2355, 0.6552, 0.8381], ["In", 0.3384, 0.8273, 0.8088], ["Hf", 0.4908, 0.3306, 0.8661], ["Hf", 0.7773, 0.5377, 0.8186], ["O", 0.0034, 0.0103, 0.7195], ["O", 0.7218, 0.8343, 0.7574], ["In", 0.6591, 0.7844, 0.806], ["O", 0.7683, 0.1314, 0.8497], ["O", 0.6956, 0.8407, 0.958], ["O", 0.4734, 0.4652, 0.6619], ["O", 0.3613, 0.1801, 0.9589], ["O", 0.3564, 0.0121, 0.9113], ["Hf", 0.4912, 0.7718, 0.6883], ["O", 0.0596, 0.3195, 0.8426], ["O", 0.3503, 0.6739, 0.9594], ["O", 0.2601, 0.4946, 0.8005], ["O", 0.4347, 0.5011, 0.7594], ["O", 0.8792, 0.7417, 0.843], ["In", 0.3009, 0.3342, 0.7889], ["O", 0.063, 0.3479, 0.7155], ["Hf", 0.826, 0.5086, 0.695], ["O", 0.6002, 0.5987, 0.9068], ["O", 0.6901, 0.3646, 0.7882], ["O", 0.6579, 0.3265, 0.9598], ["O", 0.9539, 0.4029, 0.9013], ["O", 0.5623, 0.6785, 0.7135], ["O", 0.3138, 0.6624, 0.6613], ["Hf", 0.6636, 0.4912, 0.9352], ["O", 0.86, 0.1558, 0.9575], ["In", 0.6638, 0.1465, 0.6883], ["Hf", 0.0288, 0.8822, 0.8166], ["Hf", 0.215, 0.202, 0.937], ["O", 0.6066, 0.4333, 0.7219], ["O", 0.3596, 0.1324, 0.8566], ["O", 0.9214, 0.4887, 0.8436], ["O", 0.0153, 0.5803, 0.7152], ["In", 0.9287, 0.1299, 0.8213], ["O", 0.831, 0.6411, 0.9602], ["O", 0.6353, 0.2853, 0.8441], ["In", 0.3713, 0.5688, 0.845], ["In", 0.9263, 0.3224, 0.749], ["O", 0.5596, 0.9466, 0.7151], ["O", 0.8519, 0.6729, 0.7273], ["O", 0.9463, 0.8389, 0.911], ["Hf", 0.5711, 0.2664, 0.7512], ["O", 0.0494, 0.1773, 0.9081], ["O", 0.8254, 0.576, 0.9041], ["O", 0.6619, 0.335, 0.6678], ["O", 0.4626, 0.1468, 0.7139], ["Hf", 0.995, 0.708, 0.9298], ["In", 0.0077, 0.3428, 0.939], ["Hf", 0.6203, 0.9544, 0.757], ["In", 0.6172, 0.9412, 0.8746], ["O", 0.2637, 0.2409, 0.7095], ["O", 0.9678, 0.491, 0.6638], ["O", 0.5724, 0.7418, 0.8478], ["O", 0.6413, 0.8237, 0.6607], ["O", 0.7614, 0.8928, 0.8922], ["O", 0.5611, 0.0957, 0.7723], ["O", 0.0805, 0.1835, 0.7791], ["In", 0.3084, 0.6026, 0.759], ["O", 0.7568, 0.3104, 0.724], ["O", 0.2992, 0.6487, 0.7159], ["O", 0.8378, 0.1621, 0.667], ["O", 0.0762, 0.0732, 0.8433], ["O", 0.6915, 0.0012, 0.8018], ["O", 0.3527, 0.153, 0.6605], ["Hf", 0.5343, 0.1514, 0.9326], ["O", 0.8775, 0.9308, 0.8044], ["O", 0.3792, 0.2139, 0.7694], ["O", 0.3215, 0.2812, 0.8985], ["O", 0.6495, 0.5251, 0.853], ["Hf", 0.055, 0.7118, 0.7528], ["O", 0.1438, 0.8285, 0.6618], ["In", 0.3206, 0.971, 0.6841], ["O", 0.2473, 0.7887, 0.7685], ["Hf", 0.1399, 0.5183, 0.688], ["O", 0.4578, 0.8013, 0.9042], ["O", 0.1575, 0.8189, 0.9592], ["O", 0.0107, 0.5173, 0.9577], ["Hf", 0.6387, 0.6164, 0.7441], ["O", 0.3513, 0.3635, 0.8389], ["Hf", 0.4462, 0.3179, 0.6883], ["In", 0.2226, 0.0793, 0.7395], ["O", 0.8371, 0.6575, 0.6659], ["O", 0.1852, 0.3411, 0.959], ["O", 0.1928, 0.8757, 0.8323], ["Hf", 0.1632, 0.2534, 0.8689], ["O", 0.8224, 0.1004, 0.7466], ["O", 0.4703, 0.9576, 0.844], ["O", 0.4755, 0.7785, 0.7828], ["O", 0.876, 0.2761, 0.7963], ["Hf", 0.7752, 0.7166, 0.8817], ["In", 0.8718, 0.986, 0.9313], ["Hf", 0.6765, 0.1763, 0.8116], ["O", 0.0716, 0.923, 0.7708], ["Hf", 0.3138, 0.9511, 0.8686], ["O", 0.0098, 0.0101, 0.662], ["In", 0.3254, 0.8231, 0.9349], ["In", 0.0579, 0.4711, 0.8121], ["O", 0.4929, 0.9947, 0.9609], ["In", 0.5176, 0.6904, 0.9341], ["O", 0.6551, 0.1215, 0.9043], ["O", 0.2428, 0.4749, 0.882], ["O", 0.522, 0.5154, 0.96], ["O", 0.1668, 0.8875, 0.7188]]}, "structure_after_r2scan": {"lattice_angstrom": [[9.567, 5.524, 0.0], [-9.567, 5.524, 0.0], [0.0, 0.0, 45.123]], "sites_fractional": [["Ga", 0.99, 0.4954, 0.6222], ["Ga", 0.1584, 0.8292, 0.6211], ["Ga", 0.9977, 0.001, 0.6211], ["Ga", 0.1652, 0.3393, 0.6218], ["Ga", 0.3281, 0.6653, 0.6201], ["Ga", 0.3312, 0.1641, 0.6201], ["Ga", 0.4954, 0.4982, 0.6219], ["Ga", 0.6633, 0.8322, 0.6211], ["Ga", 0.4949, 0.9949, 0.6209], ["Ga", 0.6614, 0.3324, 0.6242], ["Ga", 0.8287, 0.6648, 0.6233], ["Ga", 0.8318, 0.1644, 0.6249], ["N", 0.158, 0.662, 0.6075], ["N", 0.3283, 0.995, 0.607], ["N", 0.1658, 0.1703, 0.608], ["N", 0.3317, 0.5009, 0.6068], ["N", 0.4953, 0.8312, 0.6065], ["N", 0.499, 0.332, 0.6074], ["N", 0.6641, 0.6642, 0.6081], ["N", 0.8306, 0.0007, 0.6078], ["N", 0.6643, 0.1662, 0.6099], ["N", 0.8257, 0.4976, 0.6084], ["N", 0.9928, 0.8312, 0.6076], ["N", 0.9935, 0.331, 0.6079], ["Ga", 0.1652, 0.6658, 0.5643], ["Ga", 0.3328, 0.9991, 0.564], ["Ga", 0.1666, 0.1677, 0.5645], ["Ga", 0.3333, 0.4999, 0.5641], ["Ga", 0.4995, 0.8331, 0.5638], ["Ga", 0.5009, 0.3337, 0.5645], ["Ga", 0.6667, 0.6662, 0.5648], ["Ga", 0.8329, 0.0008, 0.5647], ["Ga", 0.6672, 0.1674, 0.5654], ["Ga", 0.832, 0.4997, 0.5649], ["Ga", 0.9985, 0.8327, 0.5644], ["Ga", 0.9987, 0.3327, 0.5648], ["N", 0.0, 0.5, 0.5501], ["N", 0.1667, 0.8333, 0.5501], ["N", 0.0, 0.0, 0.5501], ["N", 0.1667, 0.3333, 0.5501], ["N", 0.3333, 0.6667, 0.5501], ["N", 0.3333, 0.1667, 0.5501], ["N", 0.5, 0.5, 0.5501], ["N", 0.6667, 0.8333, 0.5501], ["N", 0.5, 0.0, 0.5501], ["N", 0.6667, 0.3333, 0.5501], ["N", 0.8333, 0.6667, 0.5501], ["N", 0.8333, 0.1667, 0.5501], ["Ga", 0.0, 0.5, 0.5067], ["Ga", 0.1667, 0.8333, 0.5067], ["Ga", 0.0, 0.0, 0.5067], ["Ga", 0.1667, 0.3333, 0.5067], ["Ga", 0.3333, 0.6667, 0.5067], ["Ga", 0.3333, 0.1667, 0.5067], ["Ga", 0.5, 0.5, 0.5067], ["Ga", 0.6667, 0.8333, 0.5067], ["Ga", 0.5, 0.0, 0.5067], ["Ga", 0.6667, 0.3333, 0.5067], ["Ga", 0.8333, 0.6667, 0.5067], ["Ga", 0.8333, 0.1667, 0.5067], ["N", 0.1667, 0.6667, 0.4925], ["N", 0.3333, 1.0, 0.4925], ["N", 0.1667, 0.1667, 0.4925], ["N", 0.3333, 0.5, 0.4925], ["N", 0.5, 0.8333, 0.4925], ["N", 0.5, 0.3333, 0.4925], ["N", 0.6667, 0.6667, 0.4925], ["N", 0.8333, 1.0, 0.4925], ["N", 0.6667, 0.1667, 0.4925], ["N", 0.8333, 0.5, 0.4925], ["N", 0.0, 0.8333, 0.4925], ["N", 1.0, 0.3333, 0.4925], ["Ga", 0.1667, 0.6667, 0.4491], ["Ga", 0.3333, 1.0, 0.4491], ["Ga", 0.1667, 0.1667, 0.4491], ["Ga", 0.3333, 0.5, 0.4491], ["Ga", 0.5, 0.8333, 0.4491], ["Ga", 0.5, 0.3333, 0.4491], ["Ga", 0.6667, 0.6667, 0.4491], ["Ga", 0.8333, 1.0, 0.4491], ["Ga", 0.6667, 0.1667, 0.4491], ["Ga", 0.8333, 0.5, 0.4491], ["Ga", 0.0, 0.8333, 0.4491], ["Ga", 1.0, 0.3333, 0.4491], ["N", 0.0, 0.5, 0.4349], ["N", 0.1667, 0.8333, 0.4349], ["N", 0.0, 0.0, 0.4349], ["N", 0.1667, 0.3333, 0.4349], ["N", 0.3333, 0.6667, 0.4349], ["N", 0.3333, 0.1667, 0.4349], ["N", 0.5, 0.5, 0.4349], ["N", 0.6667, 0.8333, 0.4349], ["N", 0.5, 0.0, 0.4349], ["N", 0.6667, 0.3333, 0.4349], ["N", 0.8333, 0.6667, 0.4349], ["N", 0.8333, 0.1667, 0.4349], ["Ga", 0.0, 0.5, 0.3916], ["Ga", 0.1667, 0.8333, 0.3916], ["Ga", 0.0, 0.0, 0.3916], ["Ga", 0.1667, 0.3333, 0.3916], ["Ga", 0.3333, 0.6667, 0.3916], ["Ga", 0.3333, 0.1667, 0.3916], ["Ga", 0.5, 0.5, 0.3916], ["Ga", 0.6667, 0.8333, 0.3916], ["Ga", 0.5, 0.0, 0.3916], ["Ga", 0.6667, 0.3333, 0.3916], ["Ga", 0.8333, 0.6667, 0.3916], ["Ga", 0.8333, 0.1667, 0.3916], ["N", 0.1667, 0.6667, 0.3774], ["N", 0.3333, 1.0, 0.3774], ["N", 0.1667, 0.1667, 0.3774], ["N", 0.3333, 0.5, 0.3774], ["N", 0.5, 0.8333, 0.3774], ["N", 0.5, 0.3333, 0.3774], ["N", 0.6667, 0.6667, 0.3774], ["N", 0.8333, 1.0, 0.3774], ["N", 0.6667, 0.1667, 0.3774], ["N", 0.8333, 0.5, 0.3774], ["N", 0.0, 0.8333, 0.3774], ["N", 1.0, 0.3333, 0.3774], ["H", 0.3333, 1.0, 0.3548], ["H", 0.1667, 0.1667, 0.3548], ["H", 0.3333, 0.5, 0.3548], ["H", 0.5, 0.8333, 0.3548], ["H", 0.6667, 0.6667, 0.3548], ["H", 0.6667, 0.1667, 0.3548], ["H", 0.8333, 0.5, 0.3548], ["H", 0.0, 0.8333, 0.3548], ["H", 1.0, 0.3333, 0.3548], ["Ga", 0.0044, 0.5067, 0.9983], ["Ga", 0.1683, 0.8342, 0.0001], ["Ga", 0.009, 0.0052, 0.9995], ["Ga", 0.1726, 0.3376, 0.001], ["Ga", 0.3369, 0.6683, 1.0], ["Ga", 0.3422, 0.1695, 0.0002], ["Ga", 0.5036, 0.5021, 0.0006], ["Ga", 0.6737, 0.8359, 0.9987], ["Ga", 0.5028, 0.9983, 0.0011], ["Ga", 0.6711, 0.3339, 0.0009], ["Ga", 0.8341, 0.666, 0.0012], ["Ga", 0.8377, 0.1646, 0.9982], ["N", 0.1709, 0.6692, 0.0142], ["N", 0.3354, 0.0004, 0.0143], ["N", 0.1748, 0.1711, 0.0142], ["N", 0.3376, 0.5029, 0.0144], ["N", 0.5061, 0.8337, 0.0141], ["N", 0.5053, 0.336, 0.0148], ["N", 0.6699, 0.6692, 0.0145], ["N", 0.8401, 0.0014, 0.0136], ["N", 0.672, 0.1665, 0.0136], ["N", 0.837, 0.5004, 0.0145], ["N", 0.0019, 0.8351, 0.0137], ["N", 0.0029, 0.3362, 0.0128], ["Ga", 0.167, 0.6667, 0.0573], ["Ga", 0.3333, 1.0, 0.0575], ["Ga", 0.1678, 0.1672, 0.0575], ["Ga", 0.334, 0.5007, 0.0576], ["Ga", 0.501, 0.8331, 0.0573], ["Ga", 0.5006, 0.3338, 0.0577], ["Ga", 0.6671, 0.6675, 0.0575], ["Ga", 0.834, 0.0, 0.057], ["Ga", 0.6678, 0.1667, 0.0572], ["Ga", 0.8341, 0.5, 0.0576], ["Ga", 0.0002, 0.8338, 0.0573], ["Ga", 0.9999, 0.3339, 0.0567], ["N", 0.0, 0.5, 0.0717], ["N", 0.1667, 0.8333, 0.0717], ["N", 0.0, 0.0, 0.0717], ["N", 0.1667, 0.3333, 0.0717], ["N", 0.3333, 0.6667, 0.0717], ["N", 0.3333, 0.1667, 0.0717], ["N", 0.5, 0.5, 0.0717], ["N", 0.6667, 0.8333, 0.0717], ["N", 0.5, 0.0, 0.0717], ["N", 0.6667, 0.3333, 0.0717], ["N", 0.8333, 0.6667, 0.0717], ["N", 0.8333, 0.1667, 0.0717], ["Ga", 0.0, 0.5, 0.1151], ["Ga", 0.1667, 0.8333, 0.1151], ["Ga", 0.0, 0.0, 0.1151], ["Ga", 0.1667, 0.3333, 0.1151], ["Ga", 0.3333, 0.6667, 0.1151], ["Ga", 0.3333, 0.1667, 0.1151], ["Ga", 0.5, 0.5, 0.1151], ["Ga", 0.6667, 0.8333, 0.1151], ["Ga", 0.5, 0.0, 0.1151], ["Ga", 0.6667, 0.3333, 0.1151], ["Ga", 0.8333, 0.6667, 0.1151], ["Ga", 0.8333, 0.1667, 0.1151], ["N", 0.1667, 0.6667, 0.1293], ["N", 0.3333, 1.0, 0.1293], ["N", 0.1667, 0.1667, 0.1293], ["N", 0.3333, 0.5, 0.1293], ["N", 0.5, 0.8333, 0.1293], ["N", 0.5, 0.3333, 0.1293], ["N", 0.6667, 0.6667, 0.1293], ["N", 0.8333, 1.0, 0.1293], ["N", 0.6667, 0.1667, 0.1293], ["N", 0.8333, 0.5, 0.1293], ["N", 0.0, 0.8333, 0.1293], ["N", 1.0, 0.3333, 0.1293], ["Ga", 0.1667, 0.6667, 0.1727], ["Ga", 0.3333, 1.0, 0.1727], ["Ga", 0.1667, 0.1667, 0.1727], ["Ga", 0.3333, 0.5, 0.1727], ["Ga", 0.5, 0.8333, 0.1727], ["Ga", 0.5, 0.3333, 0.1727], ["Ga", 0.6667, 0.6667, 0.1727], ["Ga", 0.8333, 1.0, 0.1727], ["Ga", 0.6667, 0.1667, 0.1727], ["Ga", 0.8333, 0.5, 0.1727], ["Ga", 0.0, 0.8333, 0.1727], ["Ga", 1.0, 0.3333, 0.1727], ["N", 0.0, 0.5, 0.1869], ["N", 0.1667, 0.8333, 0.1869], ["N", 0.0, 0.0, 0.1869], ["N", 0.1667, 0.3333, 0.1869], ["N", 0.3333, 0.6667, 0.1869], ["N", 0.3333, 0.1667, 0.1869], ["N", 0.5, 0.5, 0.1869], ["N", 0.6667, 0.8333, 0.1869], ["N", 0.5, 0.0, 0.1869], ["N", 0.6667, 0.3333, 0.1869], ["N", 0.8333, 0.6667, 0.1869], ["N", 0.8333, 0.1667, 0.1869], ["Ga", 0.0, 0.5, 0.2302], ["Ga", 0.1667, 0.8333, 0.2302], ["Ga", 0.0, 0.0, 0.2302], ["Ga", 0.1667, 0.3333, 0.2302], ["Ga", 0.3333, 0.6667, 0.2302], ["Ga", 0.3333, 0.1667, 0.2302], ["Ga", 0.5, 0.5, 0.2302], ["Ga", 0.6667, 0.8333, 0.2302], ["Ga", 0.5, 0.0, 0.2302], ["Ga", 0.6667, 0.3333, 0.2302], ["Ga", 0.8333, 0.6667, 0.2302], ["Ga", 0.8333, 0.1667, 0.2302], ["N", 0.1667, 0.6667, 0.2444], ["N", 0.3333, 1.0, 0.2444], ["N", 0.1667, 0.1667, 0.2444], ["N", 0.3333, 0.5, 0.2444], ["N", 0.5, 0.8333, 0.2444], ["N", 0.5, 0.3333, 0.2444], ["N", 0.6667, 0.6667, 0.2444], ["N", 0.8333, 1.0, 0.2444], ["N", 0.6667, 0.1667, 0.2444], ["N", 0.8333, 0.5, 0.2444], ["N", 0.0, 0.8333, 0.2444], ["N", 1.0, 0.3333, 0.2444], ["H", 0.3333, 1.0, 0.267], ["H", 0.1667, 0.1667, 0.267], ["H", 0.3333, 0.5, 0.267], ["H", 0.5, 0.8333, 0.267], ["H", 0.6667, 0.6667, 0.267], ["H", 0.6667, 0.1667, 0.267], ["H", 0.8333, 0.5, 0.267], ["H", 0.0, 0.8333, 0.267], ["H", 1.0, 0.3333, 0.267], ["O", 0.1492, 0.7436, 0.899], ["In", 0.984, 0.8451, 0.6887], ["In", 0.1018, 0.5602, 0.8759], ["In", 0.7749, 0.3006, 0.8763], ["In", 0.0423, 0.1826, 0.6883], ["O", 0.4904, 0.9793, 0.6628], ["O", 0.061, 0.5253, 0.7671], ["O", 0.6754, 0.6157, 0.7914], ["O", 0.5765, 0.3271, 0.9053], ["O", 0.9525, 0.6785, 0.7938], ["O", 0.1521, 0.3653, 0.6619], ["Hf", 0.9246, 0.0029, 0.7596], ["O", 0.042, 0.033, 0.9586], ["O", 0.2308, 0.6575, 0.8382], ["In", 0.3347, 0.8295, 0.8089], ["Hf", 0.4858, 0.334, 0.8664], ["Hf", 0.7727, 0.5389, 0.8187], ["O", 0.9988, 0.0109, 0.7194], ["O", 0.7188, 0.8361, 0.7573], ["In", 0.6549, 0.786, 0.8061], ["O", 0.7633, 0.1346, 0.8495], ["O", 0.6886, 0.8394, 0.9576], ["O", 0.4736, 0.4659, 0.6616], ["O", 0.3571, 0.1809, 0.9587], ["O", 0.349, 0.0132, 0.9113], ["Hf", 0.4902, 0.7744, 0.6879], ["O", 0.0561, 0.3221, 0.8423], ["O", 0.3437, 0.6741, 0.9591], ["O", 0.2569, 0.4972, 0.8005], ["O", 0.4306, 0.5027, 0.759], ["O", 0.8746, 0.7426, 0.8431], ["In", 0.2972, 0.3366, 0.7891], ["O", 0.0605, 0.3491, 0.7155], ["Hf", 0.8263, 0.51, 0.6946], ["O", 0.5938, 0.598, 0.9066], ["O", 0.6873, 0.3669, 0.7879], ["O", 0.654, 0.3273, 0.9596], ["O", 0.9501, 0.4003, 0.9007], ["O", 0.5618, 0.682, 0.7133], ["O", 0.3134, 0.6619, 0.661], ["Hf", 0.6593, 0.4921, 0.9355], ["O", 0.855, 0.1563, 0.9572], ["In", 0.663, 0.1481, 0.6882], ["Hf", 0.0236, 0.8816, 0.8164], ["Hf", 0.2091, 0.1995, 0.9371], ["O", 0.6028, 0.4349, 0.722], ["O", 0.359, 0.1357, 0.8561], ["O", 0.9171, 0.4917, 0.8433], ["O", 0.015, 0.5828, 0.7149], ["In", 0.9236, 0.1313, 0.8213], ["O", 0.8267, 0.641, 0.9603], ["O", 0.6311, 0.2897, 0.8438], ["In", 0.3669, 0.5716, 0.8455], ["In", 0.924, 0.3243, 0.749], ["O", 0.5604, 0.95, 0.7148], ["O", 0.8502, 0.6745, 0.7267], ["O", 0.9387, 0.8396, 0.9112], ["Hf", 0.5688, 0.2687, 0.7512], ["O", 0.0433, 0.1776, 0.9081], ["O", 0.8204, 0.5763, 0.904], ["O", 0.6622, 0.3366, 0.6674], ["O", 0.4628, 0.1493, 0.7137], ["Hf", 0.9897, 0.7104, 0.9298], ["In", 0.005, 0.3429, 0.9388], ["Hf", 0.6165, 0.9559, 0.757], ["In", 0.6125, 0.9432, 0.8745], ["O", 0.2596, 0.2399, 0.7087], ["O", 0.969, 0.4925, 0.6636], ["O", 0.5689, 0.7439, 0.848], ["O", 0.639, 0.8223, 0.6604], ["O", 0.7571, 0.895, 0.8916], ["O", 0.5584, 0.0977, 0.7721], ["O", 0.0782, 0.1864, 0.7785], ["In", 0.305, 0.6047, 0.759], ["O", 0.7547, 0.3124, 0.7237], ["O", 0.2985, 0.6523, 0.7158], ["O", 0.8359, 0.1623, 0.6665], ["O", 0.0725, 0.0763, 0.8432], ["O", 0.689, 0.0035, 0.8015], ["O", 0.355, 0.1557, 0.6603], ["Hf", 0.5277, 0.1522, 0.9327], ["O", 0.8742, 0.9324, 0.8044], ["O", 0.3771, 0.2179, 0.769], ["O", 0.314, 0.2787, 0.8983], ["O", 0.6441, 0.5275, 0.8528], ["Hf", 0.0517, 0.7136, 0.7527], ["O", 0.145, 0.833, 0.6616], ["In", 0.3205, 0.974, 0.6845], ["O", 0.244, 0.7944, 0.7686], ["Hf", 0.14, 0.5196, 0.688], ["O", 0.4512, 0.8011, 0.9037], ["O", 0.1526, 0.8203, 0.9591], ["O", 0.0069, 0.5167, 0.9574], ["Hf", 0.6345, 0.6179, 0.7441], ["O", 0.3467, 0.3663, 0.8392], ["Hf", 0.4445, 0.3198, 0.6883], ["In", 0.2183, 0.0815, 0.7398], ["O", 0.8374, 0.6579, 0.6655], ["O", 0.1823, 0.3401, 0.959], ["O", 0.1889, 0.8794, 0.8325], ["Hf", 0.1565, 0.255, 0.8691], ["O", 0.8187, 0.1021, 0.7466], ["O", 0.4687, 0.9624, 0.8436], ["O", 0.4717, 0.7804, 0.7826], ["O", 0.8723, 0.278, 0.7962], ["Hf", 0.7683, 0.7169, 0.8815], ["In", 0.865, 0.9862, 0.9313], ["Hf", 0.6727, 0.1787, 0.8115], ["O", 0.0666, 0.9237, 0.7706], ["Hf", 0.3122, 0.9555, 0.8683], ["O", 0.0068, 0.01, 0.6617], ["In", 0.3201, 0.8245, 0.9347], ["In", 0.0541, 0.4732, 0.8121], ["O", 0.4896, 0.9962, 0.9606], ["In", 0.5095, 0.6884, 0.9339], ["O", 0.6453, 0.1217, 0.9034], ["O", 0.2381, 0.477, 0.8824], ["O", 0.5162, 0.5144, 0.9599], ["O", 0.1641, 0.8897, 0.7189]]}, "definitions": "The barrier for holes is the channel's valence edge less the insulator's, and that for electrons is the insulator's conduction edge less the channel's. By our own rule, the glass's valence edge passes over one filled level for every 20 anions, which in oxides usually puts it 0.2 to 0.7 eV under the highest, and with nitrogen can put it further. Its conduction edge passes over up to as many empty levels that are spread over fewer than ten atoms.", "run_times": ["r²SCAN and HSE06 on the channel's crystal (4 atoms): 11 s on 16 vCPUs (Intel Xeon).", "melt, quench and vibrations of the glass with PET-MAD, 6 runs (110 atoms): 1,872 to 2,342 s each on 4 vCPUs (AMD EPYC).", "r²SCAN relaxation of the glass in the DFT code, 6 runs (110 atoms): 226 to 699 s each on 16 vCPUs (Intel Xeon).", "levels of the glass in the DFT code, once with HSE06 and twice with dielectric-dependent PBE0, 6 runs (110 atoms): 588 to 1,916 s each on 16 vCPUs (AMD EPYC, Intel Xeon).", "melt and quench of the insulator on the channel with PET-MAD, 10 runs (287 atoms): 1,020 to 1,874 s each on 16 vCPUs (AMD EPYC, Intel Xeon).", "r²SCAN relaxation of the stack in the DFT code, 10 runs (377 atoms): 454 to 1,909 s each on 16 vCPUs (Intel Xeon)."]}